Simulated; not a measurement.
{"series": "A free film of a compound in the phase monoclinic (P2₁/c) with (010) faces, 3 layers of cations thick, at its crystal's own lattice, bare", "what_changes": "the compound", "about": "These values are gathered from the members' own records, and the series may have further members that aren't given here. A pair of members is compared in the methods that have both. The methods disagree on it if two put it in opposite orders, each by more than any stated margin, and it's otherwise too close to tell if one is within that margin. Signs are counted likewise. A percentage is null where the mean size is within the margin. Agreement between methods doesn't show that they're right.", "quantities": [{"quantity": "the mean surface energy of its two faces, in J/m²", "methods_and_checks": ["Single points, in VASP unless another code is named, on r²SCAN+rVV10 structures that the learned potential PET-MAD searched, at 0 K with static nuclei. One-shot HSE06 is HSE06's energy and levels on r²SCAN+rVV10's orbitals, without self-consistency. r²SCAN+rVV10's bare surface energies, as means over Wulff shapes, against 17 measured on oxides, nearly all by calorimetry on powders: 28% off on average (our mark is 25%), and 7 are too large in size; the changes between them are 79% off (mark 50%), and 37 of 49 go the right way. This missed our marks. The measurements disagree too: monoclinic ZrO2 has 3.45 J/m² by its heat of solution (Radha et al., 2009), and 1.93 by that of adsorbing water (Drazin and Castro, 2015). r²SCAN+rVV10's shifts of the outer atoms, against 18 from diffraction on TiO2, Al2O3, MgO and ZnO: 64% off on average (our mark is 40%), and 12 are too large in size; 16 of 18 have the right sign. This missed our marks. A search with twice the effort, from another seed, found a lower form, by over 0.02 J/m², in 0 of 40 bare films that keep their phase. The largest gain was 0.00 J/m², or 0% of their mean surface energy. The records give the forms so found, but a film with no such start may have missed as much."], "members": [{"member": "HfO2", "note": "A film that we count as having left this phase is 0.44 J/m² lower in r²SCAN+rVV10. Any faces with which it leaves its phase are passed over, so its faces needn't be those that it has at other thicknesses.", "r²SCAN+rVV10": 2.53, "r²SCAN": 2.285, "PBEsol": 2.164, "LDA": 2.451, "one-shot HSE06": 2.146, "HSE06": 2.141}, {"member": "ZrO2", "note": "A film that we count as having left this phase is 0.42 J/m² lower in r²SCAN+rVV10. Any faces with which it leaves its phase are passed over, so its faces needn't be those that it has at other thicknesses.", "r²SCAN+rVV10": 2.279, "r²SCAN": 2.047, "PBEsol": 1.921, "LDA": 2.191, "one-shot HSE06": 1.927, "HSE06": 1.924}, {"member": "Hf0.5Zr0.5O2", "note": "A film that we count as having left this phase is 0.44 J/m² lower in r²SCAN+rVV10. Any faces with which it leaves its phase are passed over, so its faces needn't be those that it has at other thicknesses.", "r²SCAN+rVV10": 2.383, "r²SCAN": 2.142, "PBEsol": 2.031, "LDA": 2.295, "one-shot HSE06": 1.997, "HSE06": 1.993}], "agreement": {"margin": 0.02, "all methods": {"on_each_member's_sign": {"agree": 3, "disagree": 0}, "on_each_pair's_order": {"agree": 3, "disagree": 0}}, "r²SCAN against r²SCAN+rVV10": {"on_each_member's_sign": {"agree": 3, "disagree": 0}, "on_each_pair's_order": {"agree": 3, "disagree": 0}, "mean_difference": -0.239, "mean_absolute_difference_as_percent_of_the_mean_size": 10.0, "mean_absolute_difference_in_changes_between_members_as_percent_of_their_mean_size": 5.2}, "PBEsol against r²SCAN+rVV10": {"on_each_member's_sign": {"agree": 3, "disagree": 0}, "on_each_pair's_order": {"agree": 3, "disagree": 0}, "mean_difference": -0.359, "mean_absolute_difference_as_percent_of_the_mean_size": 15.0, "mean_absolute_difference_in_changes_between_members_as_percent_of_their_mean_size": 5.6}, "LDA against r²SCAN+rVV10": {"on_each_member's_sign": {"agree": 3, "disagree": 0}, "on_each_pair's_order": {"agree": 3, "disagree": 0}, "mean_difference": -0.085, "mean_absolute_difference_as_percent_of_the_mean_size": 3.5, "mean_absolute_difference_in_changes_between_members_as_percent_of_their_mean_size": 3.6}, "one-shot HSE06 against r²SCAN+rVV10": {"on_each_member's_sign": {"agree": 3, "disagree": 0}, "on_each_pair's_order": {"agree": 3, "disagree": 0}, "mean_difference": -0.374, "mean_absolute_difference_as_percent_of_the_mean_size": 15.6, "mean_absolute_difference_in_changes_between_members_as_percent_of_their_mean_size": 13.5}, "HSE06 against r²SCAN+rVV10": {"on_each_member's_sign": {"agree": 3, "disagree": 0}, "on_each_pair's_order": {"agree": 3, "disagree": 0}, "mean_difference": -0.378, "mean_absolute_difference_as_percent_of_the_mean_size": 15.8, "mean_absolute_difference_in_changes_between_members_as_percent_of_their_mean_size": 13.9}}}, {"quantity": "the film's energy over the compound's usual crystal, in meV per cation", "methods_and_checks": ["Single points, in VASP unless another code is named, on r²SCAN+rVV10 structures that the learned potential PET-MAD searched, at 0 K with static nuclei. One-shot HSE06 is HSE06's energy and levels on r²SCAN+rVV10's orbitals, without self-consistency. r²SCAN+rVV10's bare surface energies, as means over Wulff shapes, against 17 measured on oxides, nearly all by calorimetry on powders: 28% off on average (our mark is 25%), and 7 are too large in size; the changes between them are 79% off (mark 50%), and 37 of 49 go the right way. This missed our marks. The measurements disagree too: monoclinic ZrO2 has 3.45 J/m² by its heat of solution (Radha et al., 2009), and 1.93 by that of adsorbing water (Drazin and Castro, 2015). r²SCAN+rVV10's shifts of the outer atoms, against 18 from diffraction on TiO2, Al2O3, MgO and ZnO: 64% off on average (our mark is 40%), and 12 are too large in size; 16 of 18 have the right sign. This missed our marks. A search with twice the effort, from another seed, found a lower form, by over 0.02 J/m², in 0 of 40 bare films that keep their phase. The largest gain was 0.00 J/m², or 0% of their mean surface energy. The records give the forms so found, but a film with no such start may have missed as much."], "members": [{"member": "HfO2", "note": "A film that we count as having left this phase is 0.44 J/m² lower in r²SCAN+rVV10. Any faces with which it leaves its phase are passed over, so its faces needn't be those that it has at other thicknesses.", "r²SCAN+rVV10": 1386.8, "r²SCAN": 1252.5, "PBEsol": 1186.1, "LDA": 1343.7, "one-shot HSE06": 1176.5, "HSE06": 1173.7}, {"member": "ZrO2", "note": "A film that we count as having left this phase is 0.42 J/m² lower in r²SCAN+rVV10. Any faces with which it leaves its phase are passed over, so its faces needn't be those that it has at other thicknesses.", "r²SCAN+rVV10": 1270.4, "r²SCAN": 1141.2, "PBEsol": 1071.0, "LDA": 1221.3, "one-shot HSE06": 1074.2, "HSE06": 1072.6}, {"member": "Hf0.5Zr0.5O2", "note": "A film that we count as having left this phase is 0.44 J/m² lower in r²SCAN+rVV10. Any faces with which it leaves its phase are passed over, so its faces needn't be those that it has at other thicknesses.", "r²SCAN+rVV10": 1317.1, "r²SCAN": 1183.7, "PBEsol": 1122.1, "LDA": 1268.3, "one-shot HSE06": 1103.5, "HSE06": 1101.2}], "agreement": {"margin": 3.0, "all methods": {"on_each_member's_sign": {"agree": 3, "disagree": 0}, "on_each_pair's_order": {"agree": 3, "disagree": 0}}, "r²SCAN against r²SCAN+rVV10": {"on_each_member's_sign": {"agree": 3, "disagree": 0}, "on_each_pair's_order": {"agree": 3, "disagree": 0}, "mean_difference": -132.0, "mean_absolute_difference_as_percent_of_the_mean_size": 10.0, "mean_absolute_difference_in_changes_between_members_as_percent_of_their_mean_size": 4.4}, "PBEsol against r²SCAN+rVV10": {"on_each_member's_sign": {"agree": 3, "disagree": 0}, "on_each_pair's_order": {"agree": 3, "disagree": 0}, "mean_difference": -198.0, "mean_absolute_difference_as_percent_of_the_mean_size": 15.0, "mean_absolute_difference_in_changes_between_members_as_percent_of_their_mean_size": 4.9}, "LDA against r²SCAN+rVV10": {"on_each_member's_sign": {"agree": 3, "disagree": 0}, "on_each_pair's_order": {"agree": 3, "disagree": 0}, "mean_difference": -47.0, "mean_absolute_difference_as_percent_of_the_mean_size": 3.5, "mean_absolute_difference_in_changes_between_members_as_percent_of_their_mean_size": 5.2}, "one-shot HSE06 against r²SCAN+rVV10": {"on_each_member's_sign": {"agree": 3, "disagree": 0}, "on_each_pair's_order": {"agree": 3, "disagree": 0}, "mean_difference": -207.0, "mean_absolute_difference_as_percent_of_the_mean_size": 15.6, "mean_absolute_difference_in_changes_between_members_as_percent_of_their_mean_size": 14.9}, "HSE06 against r²SCAN+rVV10": {"on_each_member's_sign": {"agree": 3, "disagree": 0}, "on_each_pair's_order": {"agree": 3, "disagree": 0}, "mean_difference": -209.0, "mean_absolute_difference_as_percent_of_the_mean_size": 15.8, "mean_absolute_difference_in_changes_between_members_as_percent_of_their_mean_size": 15.5}}}, {"quantity": "the film's gap, in eV", "methods_and_checks": ["Single points, in VASP unless another code is named, on r²SCAN+rVV10 structures that the learned potential PET-MAD searched, at 0 K with static nuclei. One-shot HSE06 is HSE06's energy and levels on r²SCAN+rVV10's orbitals, without self-consistency. The crystals' ionisation energies in HSE06, one-shot or self-consistent, against 9 from photoemission on oxides and GaN: 7% off on average (our mark is 10%), and 3 are too large in size; the changes between them are 71% off (mark 50%), and 24 of 27 go the right way. This missed our marks. A search with twice the effort, from another seed, found a lower form, by over 0.02 J/m², in 0 of 40 bare films that keep their phase. The largest gain was 0.00 J/m², or 0% of their mean surface energy. The records give the forms so found, but a film with no such start may have missed as much. One-shot gaps are wider than self-consistent ones by 10% in TiO2, 32% in CeO2, and within 5% of them in our other compounds that had both."], "members": [{"member": "HfO2", "note": "A film that we count as having left this phase is 0.44 J/m² lower in r²SCAN+rVV10. Any faces with which it leaves its phase are passed over, so its faces needn't be those that it has at other thicknesses.", "r²SCAN+rVV10": 3.92, "one-shot HSE06": 5.07, "HSE06": 4.95}, {"member": "ZrO2", "note": "A film that we count as having left this phase is 0.42 J/m² lower in r²SCAN+rVV10. Any faces with which it leaves its phase are passed over, so its faces needn't be those that it has at other thicknesses.", "r²SCAN+rVV10": 4.13, "one-shot HSE06": 5.36, "HSE06": 5.25}, {"member": "Hf0.5Zr0.5O2", "note": "A film that we count as having left this phase is 0.44 J/m² lower in r²SCAN+rVV10. Any faces with which it leaves its phase are passed over, so its faces needn't be those that it has at other thicknesses.", "r²SCAN+rVV10": 4.07, "one-shot HSE06": 5.27, "HSE06": 5.16}], "agreement": {"margin": 0.05, "all methods": {"on_each_member's_sign": {"agree": 3, "disagree": 0}, "on_each_pair's_order": {"agree": 3, "disagree": 0}}, "one-shot HSE06 against r²SCAN+rVV10": {"on_each_member's_sign": {"agree": 3, "disagree": 0}, "on_each_pair's_order": {"agree": 3, "disagree": 0}, "mean_difference": 1.19, "mean_absolute_difference_as_percent_of_the_mean_size": 29.5, "mean_absolute_difference_in_changes_between_members_as_percent_of_their_mean_size": 38.1}, "HSE06 against r²SCAN+rVV10": {"on_each_member's_sign": {"agree": 3, "disagree": 0}, "on_each_pair's_order": {"agree": 3, "disagree": 0}, "mean_difference": 1.08, "mean_absolute_difference_as_percent_of_the_mean_size": 26.7, "mean_absolute_difference_in_changes_between_members_as_percent_of_their_mean_size": 42.9}}}, {"quantity": "the crystal's ionisation energy through the film's faces, as their mean, in eV", "methods_and_checks": ["Single points, in VASP unless another code is named, on r²SCAN+rVV10 structures that the learned potential PET-MAD searched, at 0 K with static nuclei. One-shot HSE06 is HSE06's energy and levels on r²SCAN+rVV10's orbitals, without self-consistency. The crystals' ionisation energies in HSE06, one-shot or self-consistent, against 9 from photoemission on oxides and GaN: 7% off on average (our mark is 10%), and 3 are too large in size; the changes between them are 71% off (mark 50%), and 24 of 27 go the right way. This missed our marks. A search with twice the effort, from another seed, found a lower form, by over 0.02 J/m², in 0 of 40 bare films that keep their phase. The largest gain was 0.00 J/m², or 0% of their mean surface energy. The records give the forms so found, but a film with no such start may have missed as much. One-shot gaps are wider than self-consistent ones by 10% in TiO2, 32% in CeO2, and within 5% of them in our other compounds that had both."], "members": [{"member": "HfO2", "note": "A film that we count as having left this phase is 0.44 J/m² lower in r²SCAN+rVV10. Any faces with which it leaves its phase are passed over, so its faces needn't be those that it has at other thicknesses.", "r²SCAN+rVV10": 8.17, "one-shot HSE06": 8.91, "HSE06": 8.9}, {"member": "ZrO2", "note": "A film that we count as having left this phase is 0.42 J/m² lower in r²SCAN+rVV10. Any faces with which it leaves its phase are passed over, so its faces needn't be those that it has at other thicknesses.", "r²SCAN+rVV10": 8.16, "one-shot HSE06": 8.89, "HSE06": 8.92}, {"member": "Hf0.5Zr0.5O2", "note": "A film that we count as having left this phase is 0.44 J/m² lower in r²SCAN+rVV10. Any faces with which it leaves its phase are passed over, so its faces needn't be those that it has at other thicknesses.", "r²SCAN+rVV10": 7.69, "one-shot HSE06": 8.42, "HSE06": 8.42}], "agreement": {"margin": 0.05, "all methods": {"on_each_member's_sign": {"agree": 3, "disagree": 0}, "on_each_pair's_order": {"agree": 2, "disagree": 0, "too_close_to_tell": 1}}, "one-shot HSE06 against r²SCAN+rVV10": {"on_each_member's_sign": {"agree": 3, "disagree": 0}, "on_each_pair's_order": {"agree": 2, "disagree": 0, "too_close_to_tell": 1}, "mean_difference": 0.733, "mean_absolute_difference_as_percent_of_the_mean_size": 9.2, "mean_absolute_difference_in_changes_between_members_as_percent_of_their_mean_size": 2.1}, "HSE06 against r²SCAN+rVV10": {"on_each_member's_sign": {"agree": 3, "disagree": 0}, "on_each_pair's_order": {"agree": 2, "disagree": 0, "too_close_to_tell": 1}, "mean_difference": 0.74, "mean_absolute_difference_as_percent_of_the_mean_size": 9.2, "mean_absolute_difference_in_changes_between_members_as_percent_of_their_mean_size": 6.3}}}, {"quantity": "the mean surface stress, in N/m", "methods_and_checks": ["Single points, in VASP unless another code is named, on r²SCAN+rVV10 structures that the learned potential PET-MAD searched, at 0 K with static nuclei. One-shot HSE06 is HSE06's energy and levels on r²SCAN+rVV10's orbitals, without self-consistency. It hasn't been checked against measurements. A search with twice the effort, from another seed, found a lower form, by over 0.02 J/m², in 0 of 40 bare films that keep their phase. The largest gain was 0.00 J/m², or 0% of their mean surface energy. The records give the forms so found, but a film with no such start may have missed as much."], "members": [{"member": "HfO2", "note": "A film that we count as having left this phase is 0.44 J/m² lower in r²SCAN+rVV10. Any faces with which it leaves its phase are passed over, so its faces needn't be those that it has at other thicknesses.", "r²SCAN+rVV10": 3.43}, {"member": "ZrO2", "note": "A film that we count as having left this phase is 0.42 J/m² lower in r²SCAN+rVV10. Any faces with which it leaves its phase are passed over, so its faces needn't be those that it has at other thicknesses.", "r²SCAN+rVV10": 0.6}, {"member": "Hf0.5Zr0.5O2", "note": "A film that we count as having left this phase is 0.44 J/m² lower in r²SCAN+rVV10. Any faces with which it leaves its phase are passed over, so its faces needn't be those that it has at other thicknesses.", "r²SCAN+rVV10": -0.26}]}]}